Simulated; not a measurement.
{"formula": "Fe2RhPd", "space_group": "P4/mmm", "property": "magnetocrystalline anisotropy and orbital moments", "method": {"name": "r²SCAN with spin–orbit coupling, in the projected form, by second variation, summed by tetrahedra", "program": "dft", "known_error": "On 20 ferromagnetic metals in our tests, given their measured structures and orders, it had the measured easy direction for 16 and the anisotropy constant within a factor of two for 10, but another order can reverse its sign. r²SCAN has no unique form for spins that can tilt. On 60 random magnets with small cells, in the DFT code but with smearing, older PAW data and coarser k-meshes, the spin–orbit part in its multicollinear form, which we trust less, differed from the projected form's by a median of 21%, and had the other sign for 6. In the projected form, second variation came within 10% of self-consistent runs for 56 of the 58 of those that had both."}, "notes": ["The anisotropy field is 2K/M, the magnetic hardness is √(K/μ₀M²), and the bound on the energy product is for a coercivity as large as that field.", "The anisotropy is for 0 K, and includes the dipolar energy. We haven't tested the orbital moments against measurements.", "The remaining notes are on the crystal's structure and ground state.", "r²SCAN puts the magnetic metals Cr, Fe and Co too low in energy beside many of their compounds, so one that has been made can seem unstable, most of all where that element is among its competing phases.", "r²SCAN can give a metal moments that are too large, or that the real one lacks, and can choose the wrong order."], "caution": "Some of these results are doubtful; see the notes after them.", "structure": {"cell": {"a": 2.829, "c": 6.84}, "sites": [["Fe", "2g", 0, 0, 0.2402], ["Rh", "1c", 0.5, 0.5, 0], ["Pd", "1d", 0.5, 0.5, 0.5]], "relaxed_in": "r²SCAN", "starting_structure": "a calculated one from the Alexandria database"}, "values": {"anisotropy_constant_MJ_per_m3": 0.17, "anisotropy_energy_meV_per_magnetic_atom": 0.029, "easy_axis": "c", "direction_is_clear_of_the_k_point_error": true, "anisotropy_field_T": 0.25, "magnetic_hardness_parameter": 0.27, "bound_on_the_energy_product_kJ_per_m3": 287, "spin_magnetisation_T": 1.69, "orbital_moments_μB": {"spins along c": {"Fe": 0.068, "Rh": 0.068, "Pd": 0.042}, "spins along a": {"Fe": 0.065, "Rh": 0.06, "Pd": 0.034}}}, "ground_state": {"method": "r²SCAN", "program": "dft", "energy_above_hull_meV_per_atom": 63, "magnetic_order": "ferromagnetic", "kind_of_order_is_decided_in_this_method": false}, "notes_on_the_results": {"notes": ["Spin–orbit coupling is added to the collinear state by second variation. In r²SCAN the spin moments within atomic spheres are Fe 3.39, Rh 0.98, Pd 0.40 μB. The magnetic atoms are taken to be those of Fe.", "The easy axis is c. Spins at right angles to it, along a, cost 0.0288 meV per magnetic atom more, so K = 0.168 MJ/m³, to within about 0.024 from the k-points and how they are summed.", "In meV per magnetic atom, the energy along a less that along c is made of +0.063 from spin–orbit coupling in second variation with smearing, −0.007 from removing the smearing and −0.026 from the dipolar fields between the atoms (without a sample's shape). Half the change in each element's spin–orbit energy is Fe −0.080, Rh +0.171, Pd −0.033. That splits what two elements cause together equally between them, and would add up to the first part if second order were exact.", "Orbital moments are means over a site's atoms, projected on orthogonalised (Löwdin) atomic orbitals, in second variation, and positive where parallel to the atom's spin.", "The elements' parts nearly cancel, so second variation may be far off a self-consistent result.", "The dipolar part is summed over the spin density of the run without spin–orbit coupling. It leaves out each atom's field on itself, taking an atom to be all the points that lie nearest to it.", "In its projected form, r²SCAN sees the spin density only along the direction that is being tested, so a tilt of the spins away from that direction has no exchange field.", "The finest k-mesh has 27,378 points. The directions' energies are summed on it by tetrahedra, which have no smearing but converge more slowly with the k-mesh. The density, the spin and orbital moments and the elements' shares have a Gaussian smearing of 0.1 eV. The PAW data and the cutoff, of 561 eV, are the defaults of the DFT code.", "The remaining notes are on the crystal's structure and ground state.", "The magnetic order is undecided, since the lowest states are too close to rank with confidence.", "The ground state leaves out spin–orbit coupling, which is strong on Rh, and can change or remove the moments, and with them the order and any gap."]}, "run_times": {"this_property": ["r²SCAN single point (4 atoms, 1,014 k-points, spin-polarised): 12 s on 4 vCPUs (Intel Xeon).", "NumPy and SciPy, dipolar sum over the spin density: 1 s on 4 vCPUs (Intel Xeon).", "r²SCAN single point with force-theorem magnetic anisotropy, continued from the converged state, 2 runs (4 atoms, 1,014 k-points, spin-polarised): 1.9 min (8,112-point k-mesh for the non-self-consistent bands) and 3.9 min (27,378-point k-mesh for the non-self-consistent bands) on 4 vCPUs (Intel Xeon).", "Together these used 24 vCPU-minutes."]}}